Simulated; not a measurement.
{"formula": "MgZn2F6", "space_group": "P4_2/mnm", "property": "relaxed structure and formation energy", "method": {"name": "r²SCAN", "program": "dft", "known_error": "On oxides and halides in our tests, it missed measured formation enthalpies by 0.07 eV per atom and volumes by 1% on average. Its competing phases and elements may have used any of our builds. Put on one zero, their energies agreed within 0.13 meV per atom in nine of ten, but about one magnetic run in fifty ended in another state."}, "notes": ["A learned potential took the relaxation's first steps, and DFT finished it. No distortion of lower symmetry was looked for, except any that an order of spins or orbitals brings, so the crystal may be unstable against one.", "The hull is built from a list of measured and predicted phases of these elements, in the same method. Most of those were relaxed by a learned potential and then loosely by DFT, which in a few left the potential's cell as it was.", "A label such as F1 counts that element's sites, in the structure's order.", "The formation energy is relative to hcp Mg, hcp Zn and F₂ molecules.", "Our list of phases has no other structure of this formula, so none was compared.", "The gap of a halide in r²SCAN is typically 25 to 35% too narrow, by our tests."], "values": {"formation_energy_eV_per_atom": -3.004, "energy_above_hull_meV_per_atom": 2, "cohesive_energy_eV_per_atom": 4.11, "band_gap_eV": 5.18, "gap_is_direct": false, "least_direct_gap_eV": 5.48, "density_g_per_cm3": 4.39, "volume_Å3_per_atom": 11.3, "magnetic_order": "none", "dimensions_of_bonding": 3, "is_polar": false, "nearest_neighbours_Å": {"Mg–F": 1.98, "Zn–F": 2.02}, "neighbours": {"Mg": "6 F (2 at 1.98 and 4 at 2.00 Å) [MgF₆ octahedron, angles 81 to 99°]", "Zn": "6 F (2 at 2.02 and 4 at 2.04 Å) [ZnF₆ octahedron, angles 78 to 100°]", "F1": "1 Mg at 1.98 Å and 2 Zn at 2.04 Å", "F2": "1 Mg at 2.00 Å and 2 Zn at 2.02 and 2.04 Å"}, "shortest_distances_of_other_pairs_Å": {"Zn–Zn": 3.09, "Mg–Zn": 3.1}, "lowest_mixture_of_other_formulas": [{"formula": "ZnF2", "space_group": "P4_2/mnm", "share_of_atoms": 0.667, "formation_energy_eV_per_atom": -2.591, "structure_is_from": "the Materials Project"}, {"formula": "MgF2", "space_group": "P4_2/mnm", "share_of_atoms": 0.333, "formation_energy_eV_per_atom": -3.835, "structure_is_from": "the Materials Project"}], "energy_above_that_mixture_meV_per_atom": 2}, "structure": {"cell": {"a": 4.677, "c": 9.3}, "sites": [["Mg", "2a", 0, 0, 0], ["Zn", "4e", 0, 0, 0.3336], ["F", "4f", 0.2996, 0.2996, 0], ["F", "8j", 0.3046, 0.3046, 0.3365]], "relaxed_in": "r²SCAN", "before_relaxation": {"source": "a calculated one from the Alexandria database", "space_group": "P4_2/mnm", "cell": {"a": 4.761, "c": 9.467}, "sites": [["Mg", "2a", 0, 0, 0], ["Zn", "4e", 0, 0, 0.3336], ["F", "4f", 0.2997, 0.2997, 0], ["F", "8j", 0.3056, 0.3056, 0.337]]}}, "notes_on_the_results": {"notes": ["Through its 6 F, Mg shares edges with 2 Zn, and corners with 8 Zn. Through its 6 F, Zn shares edges with 1 Mg and 1 Zn, and corners with 4 Mg and 4 Zn (Zn–F–Zn 128°).", "The relaxed crystal is itself among the listed phases, one from Alexandria.", "No moments survive from a start with parallel spins.", "The band gap is indirect, from a point near k = (0.38, 0, 0) to Γ. The least direct gap lies at Γ. Here k is in the reciprocal axes of the conventional cell."]}, "run_times": {"relaxation_and_ground_state": ["The learned potential PET-MAD, first guess at the structure, which DFT may not use (18 atoms): 17 s on 4 vCPUs (AMD EPYC).", "r²SCAN single point, 2 runs (18 atoms): 12 s (75 k-points, spin-polarised) and 12 s (192 k-points) on 4 vCPUs (AMD EPYC).", "r²SCAN relaxation (18 atoms, 75 k-points, 4 steps): 10 s on 4 vCPUs (AMD EPYC).", "r²SCAN single point with band energies (18 atoms, 75 k-points, bands at 59 k-points): 4 s on 16 vCPUs (AMD EPYC).", "r²SCAN single point with band energies, 2 runs (18 atoms, 75 k-points): 7 s (bands at 20 k-points) and 7 s (bands at 10 k-points) on 4 vCPUs (AMD EPYC).", "Together these used 5.4 vCPU-minutes."]}}